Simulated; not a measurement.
{"formula": "HfFe2Si2", "space_group": "I4/mmm", "property": "orbital make-up of the electronic states", "method": {"name": "r²SCAN, with Löwdin's projections of the states", "program": "our DFT code", "known_error": "In our tests on 61 crystals, our DFT code and VASP agreed within 0.05 eV on a centre and 1 point on a share nine times in ten, but another choice of orbitals often changes a share by 10 to 60% of itself, and typically moves a centre by 0.1 eV, or by 0.3 for an early metal's d and 0.7 for a metal's p."}, "notes": ["Our DFT code projects the states on free atoms' orbitals, made orthogonal by Löwdin's method, and our own script averages over energy, so counts and shares are approximate.", "A shell's centre is the mean energy of the middle 80% of its filled states, over all its element's atoms, and its marks are the means around their 10% and 90% points. Its count includes its share of the bonds, so a formally empty shell has one too.", "Energies are from the Fermi level, and states are counted down to −12 eV, or −17 for Hf 5d and Si 3p. A shell may have gaps between its marks, so its centre is a mean and needn't be a level. Weight in a distant band can pull a mark far out, and the centre too.", "Densities of states are of both spins, and are converged to about 5%, except beside narrow peaks and in dips. Those at the Fermi level are averaged over about 0.1 eV, so beside a steep edge they take in its tail.", "The rest of the states lies in shells that aren't named, such as most elements' outer s, or in no orbital, as between the atoms. Most metals' empty p shells aren't projected on, so their neighbours' counts and shares take in part of that weight.", "These states are calculated without spin–orbit coupling, which would split Hf 5d.", "The remaining notes are on the crystal's structure and ground state.", "r²SCAN puts the magnetic metals Cr, Fe and Co too low in energy beside many of their compounds, so one that has been made can seem unstable, most of all where that element is among its competing phases.", "r²SCAN can give a metal moments that are too large, or that the real one lacks, and can choose the wrong order."], "caution": "The crystal's structure or ground state is in some doubt; see the notes after the results.", "structure": {"cell": {"a": 3.646, "c": 10.54}, "sites": [["Hf", "2a", 0, 0, 0], ["Fe", "4d", 0, 0.5, 0.25], ["Si", "4e", 0, 0, 0.3919]], "relaxed_in": "r²SCAN", "starting_structure": "a calculated one from the Open Quantum Materials Database"}, "values": {"filled_shells": {"Hf 5d": {"electrons_per_atom": 3.3, "centre_eV": -3.06, "lower_mark_eV": -8.0, "upper_mark_eV": -0.6}, "Fe 3d": {"electrons_per_atom": 6.8, "centre_eV": -3.07, "lower_mark_eV": -5.1, "upper_mark_eV": -1.0}, "Si 3p": {"electrons_per_atom": 3.1, "centre_eV": -4.38, "lower_mark_eV": -7.7, "upper_mark_eV": -1.6}}, "states_at_the_fermi_level_per_eV_per_atom": 0.26, "mean_states_per_eV_per_atom_in_ranges_from_the_fermi_level": {"−1.5 to 0 eV": 0.49, "−0.3 to 0 eV": 0.22, "0 to 0.3 eV": 0.43, "0 to 1.5 eV": 0.68}, "shares_at_the_fermi_level_percent": {"Fe 3d": 57, "Hf 5d": 22, "Si 3p": 13, "the rest": 7}, "states_at_the_fermi_level_per_eV_per_atom_of_its_element": {"Hf 5d": 0.28, "Fe 3d": 0.37, "Si 3p": 0.085}}, "ground_state": {"method": "r²SCAN", "program": "our DFT code", "energy_above_hull_meV_per_atom": 40, "magnetic_order": "antiferromagnetic"}, "notes_on_the_results": {"notes": ["Within 1.5 eV of the Fermi level the density of states, per eV and atom and averaged over about 0.1 eV, is highest (1.15) at +0.80 eV. It stays above half of that from +0.33 to +1.03 eV. Within 1.5 eV of the Fermi level it is lowest (0.22) at −0.15 eV.", "The remaining notes are on the crystal's structure and ground state.", "The crystal's relaxation moved far from the starting structure.", "The crystal lies 40 meV per atom above another structure of this formula, one from the Materials Project in space group Pbcm."]}, "run_times": {"this_property": ["Our DFT code, r²SCAN single point with density of states (10 atoms, 400 k-points, 2,268-point k-mesh for the density of states, spin-polarised): 71 s on 16 vCPUs (Intel Xeon)."]}}